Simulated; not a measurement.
{"formula": "C9H10ClFO2S", "space_group": "P-1", "property": "electric field gradients and quadrupole couplings", "method": {"name": "r²SCAN+rVV10", "program": "dft", "known_error": "In our tests on 74 crystals, 83 quadrupole couplings of various elements lay typically 10% from the measured ones, and within 25% four times in five, though small ones can be far off."}, "notes": ["The gradients are for atoms at rest. Vzz is the tensor's principal value of largest size. A coupling is the size of eQVzz/h, for the isotope's tabulated quadrupole moment Q (Stone, IAEA, INDC(NDS)-0833, 2021). A site's number counts its element's sites in the structure's order.", "Our tests had no ²H. Where water or a CH₃, NH₃ or NH₄ group turns, a measured coupling is an average, and can be far smaller.", "The remaining notes are on the crystal's structure and ground state.", "In a crystal of molecules, the gap in r²SCAN+rVV10 was typically 35 to 45% narrower than by G₀W₀ in our tests."], "caution": "Some of these results are doubtful; see the notes after them.", "values": {"sites": {"C1": {"Vzz_1e21_V_per_m2": 2.36, "asymmetry": 0.18}, "C2": {"Vzz_1e21_V_per_m2": 3.19, "asymmetry": 0.28}, "C3": {"Vzz_1e21_V_per_m2": -2.09, "asymmetry": 0.36}, "C4": {"Vzz_1e21_V_per_m2": -4.44, "asymmetry": 0.76}, "C5": {"Vzz_1e21_V_per_m2": 2.88, "asymmetry": 0.15}, "C6": {"Vzz_1e21_V_per_m2": 2.21, "asymmetry": 0.35}, "C7": {"Vzz_1e21_V_per_m2": 2.24, "asymmetry": 0.17}, "C8": {"Vzz_1e21_V_per_m2": 4.78, "asymmetry": 0.17}, "C9": {"Vzz_1e21_V_per_m2": 2.89, "asymmetry": 0.49}, "H1": {"Vzz_1e21_V_per_m2": 2.67, "asymmetry": 0.04, "isotope": "2H", "quadrupole_coupling_size_MHz": 0.185, "highest_NQR_line_MHz": 0.14}, "H2": {"Vzz_1e21_V_per_m2": 2.71, "asymmetry": 0.07, "isotope": "2H", "quadrupole_coupling_size_MHz": 0.187, "highest_NQR_line_MHz": 0.143}, "H3": {"Vzz_1e21_V_per_m2": 2.87, "asymmetry": 0.07, "isotope": "2H", "quadrupole_coupling_size_MHz": 0.198, "highest_NQR_line_MHz": 0.152}, "H4": {"Vzz_1e21_V_per_m2": 2.86, "asymmetry": 0.05, "isotope": "2H", "quadrupole_coupling_size_MHz": 0.198, "highest_NQR_line_MHz": 0.151}, "H5": {"Vzz_1e21_V_per_m2": 2.58, "asymmetry": 0.03, "isotope": "2H", "quadrupole_coupling_size_MHz": 0.178, "highest_NQR_line_MHz": 0.135}, "H6": {"Vzz_1e21_V_per_m2": 2.7, "asymmetry": 0.06, "isotope": "2H", "quadrupole_coupling_size_MHz": 0.187, "highest_NQR_line_MHz": 0.143}, "H7": {"Vzz_1e21_V_per_m2": 2.53, "asymmetry": 0.03, "isotope": "2H", "quadrupole_coupling_size_MHz": 0.175, "highest_NQR_line_MHz": 0.132}, "H8": {"Vzz_1e21_V_per_m2": 2.83, "asymmetry": 0.07, "isotope": "2H", "quadrupole_coupling_size_MHz": 0.195, "highest_NQR_line_MHz": 0.15}, "H9": {"Vzz_1e21_V_per_m2": 3.16, "asymmetry": 0.2, "isotope": "2H", "quadrupole_coupling_size_MHz": 0.218, "highest_NQR_line_MHz": 0.174}, "H10": {"Vzz_1e21_V_per_m2": 2.89, "asymmetry": 0.07, "isotope": "2H", "quadrupole_coupling_size_MHz": 0.2, "highest_NQR_line_MHz": 0.153}, "O1": {"Vzz_1e21_V_per_m2": 16.5, "asymmetry": 0.24, "isotope": "17O", "quadrupole_coupling_size_MHz": 10.2, "highest_NQR_line_MHz": 3.03}, "O2": {"Vzz_1e21_V_per_m2": 15.9, "asymmetry": 0.98, "isotope": "17O", "quadrupole_coupling_size_MHz": 9.87, "highest_NQR_line_MHz": 2.62}, "S": {"Vzz_1e21_V_per_m2": -19.1, "asymmetry": 0.32, "isotope": "33S", "quadrupole_coupling_size_MHz": 32.0, "highest_NQR_line_MHz": 16.3}, "Cl": {"Vzz_1e21_V_per_m2": 34.7, "asymmetry": 0.03, "Vzz_axis": "towards a neighbouring C", "isotope": "35Cl", "quadrupole_coupling_size_MHz": 68.5, "highest_NQR_line_MHz": 34.2}, "F": {"Vzz_1e21_V_per_m2": 27.3, "asymmetry": 0.17}}}, "structure": {"cell": {"a": 5.638, "b": 7.609, "c": 11.733, "alpha": 74.09, "beta": 87.01, "gamma": 88.74}, "sites": [["C", "2i", 0.068, 0.187, 0.0837], ["C", "2i", 0.1067, 0.5564, 0.801], ["C", "2i", 0.1078, 0.3545, 0.2277], ["C", "2i", 0.146, 0.7221, 0.9443], ["C", "2i", 0.197, 0.2272, 0.1707], ["C", "2i", 0.2083, 0.22, 0.4592], ["C", "2i", 0.2366, 0.5952, 0.8884], ["C", "2i", 0.2435, 0.103, 0.6765], ["C", "2i", 0.3399, 0.2403, 0.5647], ["H", "2i", 0.0153, 0.2229, 0.4736], ["H", "2i", 0.0543, 0.1238, 0.6924], ["H", "2i", 0.1338, 0.0894, 0.0374], ["H", "2i", 0.1697, 0.4553, 0.7571], ["H", "2i", 0.2667, 0.0957, 0.4355], ["H", "2i", 0.28, 0.9628, 0.6733], ["H", "2i", 0.3058, 0.3781, 0.575], ["H", "2i", 0.3657, 0.1587, 0.1931], ["H", "2i", 0.3254, 0.715, 0.4169], ["H", "2i", 0.4034, 0.5256, 0.9137], ["O", "2i", 0.1566, 0.5752, 0.3633], ["O", "2i", 0.4152, 0.7871, 0.4579], ["S", "2i", 0.2815, 0.415, 0.3337], ["Cl", "2i", 0.388, 0.1334, 0.8032], ["F", "2i", 0.2701, 0.7572, 0.0306]], "relaxed_in": "r²SCAN+rVV10", "starting_structure": "a measured one from the Crystallography Open Database"}, "ground_state": {"method": "r²SCAN+rVV10", "program": "dft", "energy_above_hull_meV_per_atom": 240, "magnetic_order": "none"}, "notes_on_the_results": {"notes": ["By Löwdin's projections, Cl's p orbital along the axis of Vzz holds 1.30 electrons, and the two across it 1.96 each on average. These counts move charge from anions to cations, so they compare only between sites with like neighbours, and to about 0.03 electron. In our tests such counts followed large changes of a gradient, but not always those of about 10%.", "Where the asymmetry is near 1, Vzz's sign and axis say little.", "The remaining notes are on the crystal's structure and ground state.", "Its volume ends 7% smaller than in the measured structure from which it began. The calculation leaves out thermal and zero-point expansion."]}, "run_times": {"this_property": ["r²SCAN+rVV10 single point with electric field gradients (48 atoms, 96 k-points): 27 s on 16 vCPUs (AMD EPYC).", "r²SCAN+rVV10 single point (48 atoms, 96 k-points): 33 s on 16 vCPUs (AMD EPYC).", "Together these used 16 vCPU-minutes."]}}